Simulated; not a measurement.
{"formula": "SrPt4Sn", "space_group": "F-43m", "property": "plasma frequency and Fermi velocity", "method": {"name": "r²SCAN", "program": "The DFT code and BoltzTraP2 26.3.1", "known_error": "In our tests on 28 metals, its plasma frequencies missed the measured ones by 13% in the median and were mostly too high, most of all in the magnets Fe and FeSn, at 1.7 and 2.6 times the measured."}, "notes": ["BoltzTraP2 interpolated the bands from 72 irreducible k-points. The sums over the Fermi surface are at 300 K, without spin–orbit coupling. The plasma frequency is Drude's, unscreened. All electrons are taken to have one mean free path λ, which isn't calculated. Correlations that make electrons heavier are left out."], "structure": {"cell": {"a": 7.7}, "sites": [["Sr", "4a", 0, 0, 0], ["Pt", "16e", 0.6245, 0.6245, 0.6245], ["Sn", "4c", 0.25, 0.25, 0.25]], "relaxed_in": "r²SCAN", "starting_structure": "a calculated one from the Alexandria database"}, "values": {"plasma_frequency_eV": 3.54, "rms_fermi_velocity_1e5_m_per_s": 4.06, "resistivity_times_mean_free_path_1e-16_ohm_m2": 16.4}, "ground_state": {"method": "r²SCAN", "program": "dft", "energy_above_hull_meV_per_atom": 132, "magnetic_order": "none"}, "notes_on_the_results": {"notes": ["On their own k-mesh, these sums have 0.55 states per eV and atom at the Fermi level."]}, "run_times": {"this_property": ["r²SCAN single point with band energies, 3 runs (6 atoms, 7×7×7 k-mesh): from 10 s (bands at 35 k-points) to 36 s (bands at 320 k-points) on 4 vCPUs (AMD EPYC), summing to 56 s.", "BoltzTraP2, band interpolation and Boltzmann transport, 2 runs (6 atoms, 3 bands): 5 s (35 irreducible k-points) and 5 s (72 irreducible k-points) on 4 vCPUs (AMD EPYC).", "Together these used 4.4 vCPU-minutes."]}}